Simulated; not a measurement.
{"formula": "YFeRuP2", "space_group": "I-4m2", "property": "Mössbauer parameters", "of": {"nucleus": "99Ru"}, "method": {"name": "r²SCAN", "program": "dft", "known_error": "In our tests its isomer shifts missed 11 measured ones by 0.06 mm/s on average, of a range of 1.9."}, "notes": ["The parameters are for atoms at rest. Velocities are for the γ ray of 89.4 keV. The coupling is eQVzz, for the excited level's tabulated quadrupole moment Q of +231 mb (Stone, IAEA, INDC(NDS)-0833, 2021).", "The isomer shift is against Ru metal, from the density at the nucleus by a straight line that is fitted to the measured shifts of 11 sites. Four of those are complex ions, which we calculated in salts of our own choice. We haven't compared this nucleus's calculated couplings with measured ones.", "The remaining notes are on the crystal's structure and ground state.", "r²SCAN puts the magnetic metals Cr, Fe and Co too low in energy beside many of their compounds, so one that has been made can seem unstable, most of all where that element is among its competing phases."], "structure": {"cell": {"a": 3.92, "c": 9.57}, "sites": [["Y", "2a", 0, 0, 0], ["Fe", "2c", 0, 0.5, 0.25], ["Ru", "2d", 0, 0.5, 0.75], ["P", "4e", 0, 0, 0.3707]], "relaxed_in": "r²SCAN", "starting_structure": "a calculated one from the Alexandria database"}, "values": {"sites": {"Ru": {"isomer_shift_mm_per_s": -0.31, "quadrupole_coupling_mm_per_s": 0.09, "Vzz_1e21_V_per_m2": 1.17, "asymmetry": 0, "Vzz_axis": "along c"}}}, "ground_state": {"method": "r²SCAN", "program": "dft", "energy_above_hull_meV_per_atom": 67, "magnetic_order": "none"}, "notes_on_the_results": {"notes": ["By Löwdin's projections, Ru's d orbitals hold 7.58 electrons, and dxy + dx²−y² − (dxz + dyz)/2 − dz² is −0.12, with z along the axis of Vzz. These counts move charge from anions to cations, so they compare only between sites with like neighbours, and to about 0.03 electron. A positive imbalance makes Vzz more positive, but uneven p orbitals, which aren't counted, often outweigh it."]}, "run_times": {"this_property": ["r²SCAN single point with electric field gradients, 2 runs (5 atoms): 21 s (3,087 k-points) and 33 s (5,400 k-points) on 4 vCPUs (AMD EPYC).", "r²SCAN single point (5 atoms, 1,200 k-points): 14 s on 4 vCPUs (AMD EPYC).", "Together these used 4.5 vCPU-minutes."]}}